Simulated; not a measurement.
{"formula": "Ba5Ta2O10", "space_group": "Cmc2_1", "property": "large polarons", "method": {"name": "r²SCAN, by Fröhlich's model and Feynman's solution of it, from the band masses, the Born charges and the vibrations at Γ", "program": "dft", "known_error": "In our tests on six simple semiconductors and halides, the electrons' coupling lay within 20% of the value that follows from measurements in five (listed by Devreese, arXiv:cond-mat/0004497) and was half of it in CuCl (whose measured phonon we took from memory), and holes, edges of d or f bands and compounds of Pb, Bi or Po weren't tested."}, "notes": ["The values leave out spin–orbit coupling.", "The remaining notes are on the crystal's structure and ground state.", "In a wide-gap oxide of Ti, V, Nb, Ta, Mo or W, the gap in r²SCAN is typically 0 to 15% below the measured edge of absorption, by our tests."], "caution": "Some of these results are doubtful; see the notes after them.", "structure": {"cell": {"a": 6.058, "b": 10.594, "c": 18.192}, "sites": [["Ba", "4a", 0, -0.0014, 0], ["Ba", "4a", 0, 0.0067, 0.2686], ["Ba", "4a", 0, 0.3138, 0.1122], ["Ba", "4a", 0, 0.3256, 0.8854], ["Ba", "4a", 0, 0.3442, 0.6567], ["Ta", "4a", 0, 0.3328, 0.4637], ["Ta", "4a", 0, 0.3434, 0.3033], ["O", "4a", 0, 0.0718, 0.1334], ["O", "4a", 0, 0.1941, 0.3734], ["O", "4a", 0, 0.475, 0.5259], ["O", "4a", 0, 0.4863, 0.7651], ["O", "8b", 0.2198, 0.4078, 0.3882], ["O", "8b", 0.2299, 0.2368, 0.5094], ["O", "8b", 0.2389, 0.2851, 0.2451]], "relaxed_in": "r²SCAN", "starting_structure": "a guess, made by putting other elements into another crystal's structure, and relaxing or resizing it with learned potentials"}, "values": {"electron_frohlich_coupling": null, "electron_polaron_binding_meV": null, "electron_polaron_mass_m_e": null, "hole_frohlich_coupling": null, "hole_polaron_binding_meV": null, "hole_polaron_mass_m_e": null, "mean_longitudinal_polar_phonon_meV": null}, "ground_state": {"method": "r²SCAN", "program": "dft", "energy_above_hull_meV_per_atom": 5, "magnetic_order": "none"}, "notes_on_the_results": {"notes": ["A vibration at Γ is imaginary, at 74i cm⁻¹, so the crystal would distort. That vibration's kinetic energy is 60% O and 38% Ba. The model can't be solved with that vibration. ε∞, which doesn't depend on the vibrations, is 3.94."]}, "run_times": {"this_property": ["r²SCAN DFPT Γ-point phonons, permittivity and Born charges with their ground state (34 atoms, 24 k-points, further k-points of its own for the field's response): 2.8 min on 16 vCPUs (AMD EPYC).", "r²SCAN single point with band energies, 2 runs (34 atoms, 24 k-points): 46 s (bands at 56 k-points) and 62 s (bands at 99 k-points) on 16 vCPUs (AMD EPYC).", "r²SCAN single point with band energies (34 atoms, 24 k-points, bands at 1 k-point): 36 s on 4 vCPUs (AMD EPYC).", "Together these used 76 vCPU-minutes."]}}